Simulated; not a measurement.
{"formula": "FeCoPt", "space_group": "P6_3/mmc", "property": "electric field gradients and quadrupole couplings", "method": {"name": "r²SCAN", "program": "dft", "known_error": "These runs use the DFT code's usual PAW data, as the ground state did."}, "notes": ["The gradients are for atoms at rest. Vzz is the tensor's principal value of largest size. A coupling is the size of eQVzz/h, for the isotope's tabulated quadrupole moment Q (Stone, IAEA, INDC(NDS)-0833, 2021).", "Spin–orbit coupling is left out, which can move the gradients at and beside Pt. In our tests it moved some heavy elements' by next to nothing, and Bi's in Bi₂Se₃ by over half.", "We haven't compared a gradient at Pt with measurement, so the known error doesn't cover it.", "The gradients are those of the magnetic state, whose order, uneven filling of the orbitals or slight distortion can give a site a gradient or an asymmetry that the structure's symmetry forbids. Where it makes a site's atoms differ, the largest is given. An NQR line leaves out the hyperfine field of that order, which would split it.", "The remaining notes are on the crystal's structure and ground state.", "r²SCAN puts the magnetic metals Cr, Fe and Co too low in energy beside many of their compounds, so one that has been made can seem unstable, most of all where that element is among its competing phases.", "r²SCAN can give a metal moments that are too large, or that the real one lacks, and can choose the wrong order."], "caution": "Some of these results are doubtful; see the notes after them.", "structure": {"cell": {"a": 4.128, "c": 5.229}, "sites": [["Fe", "2c", "1/3", "2/3", 0.25], ["Co", "2d", "1/3", "2/3", 0.75], ["Pt", "2a", 0, 0, 0]], "relaxed_in": "r²SCAN", "starting_structure": "a calculated one from the Alexandria database"}, "values": {"sites": {"Fe": {"Vzz_1e21_V_per_m2": 5.58, "asymmetry": 0.0}, "Co": {"Vzz_1e21_V_per_m2": 9.05, "asymmetry": 0.0, "isotope": "59Co", "quadrupole_coupling_size_MHz": 91.9, "highest_NQR_line_MHz": 19.7}, "Pt": {"Vzz_1e21_V_per_m2": -5.88, "asymmetry": 0.0, "Vzz_axis": "along c (towards a neighbouring Pt)"}}}, "ground_state": {"method": "r²SCAN", "program": "dft", "energy_above_hull_meV_per_atom": 86, "magnetic_order": "ferromagnetic"}, "notes_on_the_results": {"notes": ["At Pt, a coarser mesh of k-points changes the gradient by 18%.", "By Löwdin's projections in the DFT code, Pt's d orbitals hold 9.05 electrons, and dxy + dx²−y² − (dxz + dyz)/2 − dz² is +0.09, with z along the axis of Vzz. These counts move charge from anions to cations, so they compare only between sites with like neighbours, and to about 0.03 electron. A positive imbalance makes Vzz more positive, but uneven p orbitals, which aren't counted, often outweigh it.", "The gradient at Pt is what is left of large parts that cancel.", "At Fe and Co, a coarser mesh of k-points may change the gradient by up to a quarter, or by 0.04 × 10²¹ V/m² where it is small.", "The remaining notes are on the crystal's structure and ground state.", "The search of magnetic orders also led to another form, with space group P-3m1 and 13.00 Å³ per atom, which is 19 meV per atom lower, and which the energy above the hull doesn't count."]}, "run_times": {"this_property": ["r²SCAN single point with electric field gradients (6 atoms, 6,400 k-points, spin-polarised): 3.5 min on 4 vCPUs (Intel Xeon).", "r²SCAN single point with electric field gradients on a coarser k-mesh as a check (6 atoms, 3,072 k-points, spin-polarised): 60 s on 4 vCPUs (Intel Xeon).", "r²SCAN single point (6 atoms, 1,440 k-points, spin-polarised): 2.0 min on 4 vCPUs (Intel Xeon).", "Together these used 26 vCPU-minutes."]}}